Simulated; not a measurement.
{"series": "Responses to fields and strains: ZrO2 with 1 Y on cation sites and 1 X on cation sites, in a cell of 32 formula units, stress-free", "what_changes": "the element X", "about": "These values are gathered from the members' own records, and the series may have further members that aren't given here. A pair of members is compared in the methods that have both. The methods disagree on it if two put it in opposite orders, each by more than any stated margin, and it's otherwise too close to tell if one is within that margin. Signs are counted likewise. A percentage is null where the mean size is within the margin. Agreement between methods doesn't show that they're right.", "quantities": [{"quantity": "the polar phase's mean static permittivity", "methods_and_checks": ["DFT, for one domain at 0 K, from structures that the learned potential PET-MAD proposed. Each functional has its own relaxations. Against measurements, the static permittivity of stress-free cells in r²SCAN+rVV10 had errors of −31 to +145% (8 values) in HfO2 and its alloys and −11 to +27% (6 values) in ZrO2 and its alloys."], "members": [{"member": "Nb", "r²SCAN+rVV10": 25.5, "r²SCAN": 26.4, "PBEsol": 26.8, "LDA": 24.9, "HSE06": 25.4}, {"member": "Ta", "r²SCAN+rVV10": 25.2, "r²SCAN": 26.1, "PBEsol": 26.5, "LDA": 24.7, "HSE06": 25.0}, {"member": "V", "r²SCAN+rVV10": 27.6, "r²SCAN": 28.2, "PBEsol": 29.5, "LDA": 27.7, "HSE06": 27.1}], "agreement": {"margin": 0.3, "all methods": {"on_each_member's_sign": {"agree": 3, "disagree": 0}, "on_each_pair's_order": {"agree": 2, "disagree": 0, "too_close_to_tell": 1}}, "r²SCAN against r²SCAN+rVV10": {"on_each_member's_sign": {"agree": 3, "disagree": 0}, "on_each_pair's_order": {"agree": 2, "disagree": 0, "too_close_to_tell": 1}, "mean_difference": 0.8, "mean_absolute_difference_as_percent_of_the_mean_size": 3.1, "mean_absolute_difference_in_changes_between_members_as_percent_of_their_mean_size": 12.5}, "PBEsol against r²SCAN+rVV10": {"on_each_member's_sign": {"agree": 3, "disagree": 0}, "on_each_pair's_order": {"agree": 2, "disagree": 0, "too_close_to_tell": 1}, "mean_difference": 1.5, "mean_absolute_difference_as_percent_of_the_mean_size": 5.7, "mean_absolute_difference_in_changes_between_members_as_percent_of_their_mean_size": 25.0}, "LDA against r²SCAN+rVV10": {"on_each_member's_sign": {"agree": 3, "disagree": 0}, "on_each_pair's_order": {"agree": 2, "disagree": 0, "too_close_to_tell": 1}, "mean_difference": -0.333, "mean_absolute_difference_as_percent_of_the_mean_size": 1.5, "mean_absolute_difference_in_changes_between_members_as_percent_of_their_mean_size": 29.2}, "HSE06 against r²SCAN+rVV10": {"on_each_member's_sign": {"agree": 3, "disagree": 0}, "on_each_pair's_order": {"agree": 2, "disagree": 0, "too_close_to_tell": 1}, "mean_difference": -0.267, "mean_absolute_difference_as_percent_of_the_mean_size": 1.0, "mean_absolute_difference_in_changes_between_members_as_percent_of_their_mean_size": 16.7}}}, {"quantity": "the polar phase's e33, in C/m²", "methods_and_checks": ["DFT, for one domain at 0 K, from structures that the learned potential PET-MAD proposed. Each functional has its own relaxations. Signs are for an axis along the polarisation, as counted from the fluorite structure. This quantity wasn't checked against measurements in HfO2 or ZrO2."], "members": [{"member": "Nb", "r²SCAN+rVV10": -1.7, "r²SCAN": -1.54, "PBEsol": -1.59, "LDA": -1.8, "HSE06": -1.47}, {"member": "Ta", "r²SCAN+rVV10": -1.69, "r²SCAN": -1.52, "PBEsol": -1.58, "LDA": -1.79, "HSE06": -1.44}, {"member": "V", "r²SCAN+rVV10": -1.81, "r²SCAN": -1.62, "PBEsol": -1.72, "LDA": -1.95, "HSE06": -1.52}], "agreement": {"margin": 0.015, "all methods": {"on_each_member's_sign": {"agree": 3, "disagree": 0}, "on_each_pair's_order": {"agree": 2, "disagree": 0, "too_close_to_tell": 1}}, "r²SCAN against r²SCAN+rVV10": {"on_each_member's_sign": {"agree": 3, "disagree": 0}, "on_each_pair's_order": {"agree": 2, "disagree": 0, "too_close_to_tell": 1}, "mean_difference": 0.173, "mean_absolute_difference_as_percent_of_the_mean_size": 10.0, "mean_absolute_difference_in_changes_between_members_as_percent_of_their_mean_size": 25.0}, "PBEsol against r²SCAN+rVV10": {"on_each_member's_sign": {"agree": 3, "disagree": 0}, "on_each_pair's_order": {"agree": 2, "disagree": 0, "too_close_to_tell": 1}, "mean_difference": 0.103, "mean_absolute_difference_as_percent_of_the_mean_size": 6.0, "mean_absolute_difference_in_changes_between_members_as_percent_of_their_mean_size": 16.7}, "LDA against r²SCAN+rVV10": {"on_each_member's_sign": {"agree": 3, "disagree": 0}, "on_each_pair's_order": {"agree": 2, "disagree": 0, "too_close_to_tell": 1}, "mean_difference": -0.113, "mean_absolute_difference_as_percent_of_the_mean_size": 6.5, "mean_absolute_difference_in_changes_between_members_as_percent_of_their_mean_size": 33.3}, "HSE06 against r²SCAN+rVV10": {"on_each_member's_sign": {"agree": 3, "disagree": 0}, "on_each_pair's_order": {"agree": 2, "disagree": 0, "too_close_to_tell": 1}, "mean_difference": 0.257, "mean_absolute_difference_as_percent_of_the_mean_size": 14.8, "mean_absolute_difference_in_changes_between_members_as_percent_of_their_mean_size": 50.0}}}, {"quantity": "the polar phase's d33 with its plane clamped, in pm/V", "methods_and_checks": ["DFT, for one domain at 0 K, from structures that the learned potential PET-MAD proposed. Each functional has its own relaxations. Signs are for an axis along the polarisation, as counted from the fluorite structure. This quantity wasn't checked against measurements in HfO2 or ZrO2."], "members": [{"member": "Nb", "r²SCAN+rVV10": -4.63, "r²SCAN": -4.13, "PBEsol": -4.44, "LDA": -4.9, "HSE06": -3.77}, {"member": "Ta", "r²SCAN+rVV10": -4.58, "r²SCAN": -4.06, "PBEsol": -4.39, "LDA": -4.87, "HSE06": -3.69}, {"member": "V", "r²SCAN+rVV10": -4.96, "r²SCAN": -4.42, "PBEsol": -4.87, "LDA": -5.39, "HSE06": -4.02}], "agreement": {"margin": 0.05, "all methods": {"on_each_member's_sign": {"agree": 3, "disagree": 0}, "on_each_pair's_order": {"agree": 2, "disagree": 0, "too_close_to_tell": 1}}, "r²SCAN against r²SCAN+rVV10": {"on_each_member's_sign": {"agree": 3, "disagree": 0}, "on_each_pair's_order": {"agree": 2, "disagree": 0, "too_close_to_tell": 1}, "mean_difference": 0.52, "mean_absolute_difference_as_percent_of_the_mean_size": 11.0, "mean_absolute_difference_in_changes_between_members_as_percent_of_their_mean_size": 10.5}, "PBEsol against r²SCAN+rVV10": {"on_each_member's_sign": {"agree": 3, "disagree": 0}, "on_each_pair's_order": {"agree": 2, "disagree": 0, "too_close_to_tell": 1}, "mean_difference": 0.157, "mean_absolute_difference_as_percent_of_the_mean_size": 3.3, "mean_absolute_difference_in_changes_between_members_as_percent_of_their_mean_size": 26.3}, "LDA against r²SCAN+rVV10": {"on_each_member's_sign": {"agree": 3, "disagree": 0}, "on_each_pair's_order": {"agree": 2, "disagree": 0, "too_close_to_tell": 1}, "mean_difference": -0.33, "mean_absolute_difference_as_percent_of_the_mean_size": 7.0, "mean_absolute_difference_in_changes_between_members_as_percent_of_their_mean_size": 42.1}, "HSE06 against r²SCAN+rVV10": {"on_each_member's_sign": {"agree": 3, "disagree": 0}, "on_each_pair's_order": {"agree": 2, "disagree": 0, "too_close_to_tell": 1}, "mean_difference": 0.897, "mean_absolute_difference_as_percent_of_the_mean_size": 19.0, "mean_absolute_difference_in_changes_between_members_as_percent_of_their_mean_size": 21.1}}}, {"quantity": "the tetragonal phase's mean static permittivity", "methods_and_checks": ["DFT, for one domain at 0 K, from structures that the learned potential PET-MAD proposed. Each functional has its own relaxations. Against measurements, the static permittivity of stress-free cells in r²SCAN+rVV10 had errors of −31 to +145% (8 values) in HfO2 and its alloys and −11 to +27% (6 values) in ZrO2 and its alloys."], "members": [{"member": "Nb", "r²SCAN+rVV10": 48.0, "r²SCAN": 55.6, "PBEsol": 51.2, "LDA": 39.6, "HSE06": 52.0}, {"member": "Ta", "r²SCAN+rVV10": 56.3, "r²SCAN": 94.0, "PBEsol": 58.8, "LDA": 42.0, "HSE06": 62.9}, {"member": "V", "r²SCAN+rVV10": 41.0, "r²SCAN": 46.3, "PBEsol": 43.7, "LDA": 33.2, "HSE06": 43.8}], "agreement": {"margin": 0.4, "all methods": {"on_each_member's_sign": {"agree": 3, "disagree": 0}, "on_each_pair's_order": {"agree": 3, "disagree": 0}}, "r²SCAN against r²SCAN+rVV10": {"on_each_member's_sign": {"agree": 3, "disagree": 0}, "on_each_pair's_order": {"agree": 3, "disagree": 0}, "mean_difference": 16.9, "mean_absolute_difference_as_percent_of_the_mean_size": 34.8, "mean_absolute_difference_in_changes_between_members_as_percent_of_their_mean_size": 211.8}, "PBEsol against r²SCAN+rVV10": {"on_each_member's_sign": {"agree": 3, "disagree": 0}, "on_each_pair's_order": {"agree": 3, "disagree": 0}, "mean_difference": 2.8, "mean_absolute_difference_as_percent_of_the_mean_size": 5.8, "mean_absolute_difference_in_changes_between_members_as_percent_of_their_mean_size": 4.6}, "LDA against r²SCAN+rVV10": {"on_each_member's_sign": {"agree": 3, "disagree": 0}, "on_each_pair's_order": {"agree": 3, "disagree": 0}, "mean_difference": -10.2, "mean_absolute_difference_as_percent_of_the_mean_size": 21.0, "mean_absolute_difference_in_changes_between_members_as_percent_of_their_mean_size": 42.5}, "HSE06 against r²SCAN+rVV10": {"on_each_member's_sign": {"agree": 3, "disagree": 0}, "on_each_pair's_order": {"agree": 3, "disagree": 0}, "mean_difference": 4.47, "mean_absolute_difference_as_percent_of_the_mean_size": 9.2, "mean_absolute_difference_in_changes_between_members_as_percent_of_their_mean_size": 24.8}}}, {"quantity": "the monoclinic phase's mean static permittivity", "methods_and_checks": ["DFT, for one domain at 0 K, from structures that the learned potential PET-MAD proposed. Each functional has its own relaxations. Against measurements, the static permittivity of stress-free cells in r²SCAN+rVV10 had errors of −31 to +145% (8 values) in HfO2 and its alloys and −11 to +27% (6 values) in ZrO2 and its alloys."], "members": [{"member": "Nb", "r²SCAN+rVV10": 20.2, "r²SCAN": 20.5, "PBEsol": 21.0, "LDA": 19.8, "HSE06": 19.6}, {"member": "Ta", "r²SCAN+rVV10": 20.0, "r²SCAN": 20.3, "PBEsol": 20.8, "LDA": 19.6, "HSE06": 19.4}, {"member": "V", "r²SCAN+rVV10": 21.1, "r²SCAN": 21.2, "PBEsol": 22.1, "LDA": 20.8, "HSE06": 20.5}], "agreement": {"margin": 0.2, "all methods": {"on_each_member's_sign": {"agree": 3, "disagree": 0}, "on_each_pair's_order": {"agree": 2, "disagree": 0, "too_close_to_tell": 1}}, "r²SCAN against r²SCAN+rVV10": {"on_each_member's_sign": {"agree": 3, "disagree": 0}, "on_each_pair's_order": {"agree": 2, "disagree": 0, "too_close_to_tell": 1}, "mean_difference": 0.233, "mean_absolute_difference_as_percent_of_the_mean_size": 1.1, "mean_absolute_difference_in_changes_between_members_as_percent_of_their_mean_size": 18.2}, "PBEsol against r²SCAN+rVV10": {"on_each_member's_sign": {"agree": 3, "disagree": 0}, "on_each_pair's_order": {"agree": 2, "disagree": 0, "too_close_to_tell": 1}, "mean_difference": 0.867, "mean_absolute_difference_as_percent_of_the_mean_size": 4.2, "mean_absolute_difference_in_changes_between_members_as_percent_of_their_mean_size": 18.2}, "LDA against r²SCAN+rVV10": {"on_each_member's_sign": {"agree": 3, "disagree": 0}, "on_each_pair's_order": {"agree": 2, "disagree": 0, "too_close_to_tell": 1}, "mean_difference": -0.367, "mean_absolute_difference_as_percent_of_the_mean_size": 1.8, "mean_absolute_difference_in_changes_between_members_as_percent_of_their_mean_size": 9.1}, "HSE06 against r²SCAN+rVV10": {"on_each_member's_sign": {"agree": 3, "disagree": 0}, "on_each_pair's_order": {"agree": 2, "disagree": 0, "too_close_to_tell": 1}, "mean_difference": -0.6, "mean_absolute_difference_as_percent_of_the_mean_size": 2.9, "mean_absolute_difference_in_changes_between_members_as_percent_of_their_mean_size": 0.0}}}]}